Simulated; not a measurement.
{"formula": "Na2LiIrBr6", "space_group": "R3", "property": "effective masses", "method": {"name": "r²SCAN+rVV10 without spin–orbit coupling or phonons, as the bare bands' conductivity masses, averaged over each edge's carriers at 300 K", "program": "The DFT code and BoltzTraP2 26.3.1"}, "notes": ["A carrier's mass is the harmonic mean over directions.", "The distance to the next band is the least at one k-point, among the states within 0.1 eV of the edge.", "Spin–orbit coupling on its heavy atoms can change the masses markedly.", "Coordinates of k are in the reciprocal axes of the conventional cell.", "The remaining notes are on the crystal's structure and ground state.", "In our tests on compounds of Rh, Ir, Pd, Pt or Au with oxygen or a halogen, the gap in r²SCAN+rVV10 was typically 30 to 50% narrower than HSE06's, which may itself be too wide.", "With spin–orbit coupling a gap in r²SCAN+rVV10 is usually too narrow, so it needn't be nearer the real one than the gap without."], "caution": "Some of these results are doubtful; see the notes after them.", "values": {"electron_mass_mₑ": 3.8, "electron_masses_by_direction_mₑ": {"in the ab plane": 4.4, "along c": 2.9}, "electron_density_of_states_mass_mₑ": 9.0, "effective_density_of_conduction_states_at_300_K_per_cm3": 6.8e+20, "conduction_bottom_at": "near k = (0.11, 0.33, 1.03)", "distance_to_the_next_conduction_band_eV": 0.04, "hole_mass_mₑ": 3.8, "hole_masses_by_direction_mₑ": {"in the ab plane": 3.6, "along c": 4.1}, "hole_density_of_states_mass_mₑ": 12, "effective_density_of_valence_states_at_300_K_per_cm3": 1e+21, "valence_top_at": "zone-boundary point k = (0, 0.5, 1)", "distance_to_the_next_valence_band_eV": 0.01}, "structure": {"cell": {"a": 6.771, "c": 20.161}, "sites": [["Na", "3a", 0, 0, 0], ["Na", "3a", 0, 0, 0.4956], ["Li", "3a", 0, 0, 0.1656], ["Ir", "3a", 0, 0, 0.8248], ["Br", "9b", 0.0028, 0.3032, 0.7525], ["Br", "9b", 0.0186, 0.7097, 0.8984]], "relaxed_in": "r²SCAN+rVV10", "starting_structure": "a calculated one from the Alexandria database"}, "ground_state": {"method": "r²SCAN+rVV10", "program": "dft", "energy_above_hull_meV_per_atom": 48, "magnetic_order": "none"}, "notes_on_the_results": {"notes": ["The valence band comes within 0.02 eV of its top at a point near k = (0.11, 0.33, 1.03) too."], "on_the_method": {"known_error": "We have no test on bands as narrow as its electrons' and holes', whose masses depend strongly on the functional, and whose real carriers often hop as small polarons."}}, "run_times": {"this_property": ["r²SCAN+rVV10 single point with band energies, 2 runs (10 atoms, 50 k-points): 10 s (bands at 1 k-point) and 13 s (bands at 36 k-points) on 4 vCPUs (Intel Xeon).", "r²SCAN+rVV10 single point with band energies, 4 runs (10 atoms, 50 k-points): from 15 s (bands at 276 k-points) to 28 s (bands at 262 k-points) on 16 vCPUs (Intel Xeon), summing to 80 s.", "BoltzTraP2, band interpolation and Boltzmann transport (10 atoms, 5 bands, 546 irreducible k-points): 6 s on 4 vCPUs (AMD EPYC).", "Together these used 23 vCPU-minutes."]}}